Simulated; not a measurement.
{"formula": "K2EuO3", "space_group": "C2/c", "property": "Bader charges", "method": {"name": "r²SCAN, with Bader's analysis of the density", "program": "our DFT code", "known_error": "In our tests on over 100 crystals, our DFT code's and VASP's mean charges of an element differed by 0.01 e in the median, and by about 0.3 e at most, in perchlorates, where our DFT code's match a calculation with all the electrons."}, "notes": ["Sites are numbered by element in the order of the structure's list, and are given only where an element's atoms differ by 0.05 e or more.", "A Bader charge is not an oxidation state: in a salt it's usually smaller, and in an alloy it also counts how the atoms share the space.", "Our own script averages the atoms' charges, and gives any maximum of the density on a bond between two like atoms of a non-metal or metalloid to those atoms.", "The remaining notes are on the crystal's structure and ground state.", "r²SCAN puts Eu's filled 4f levels too high, which narrows the gap of a compound of divalent Eu or closes it, and its volume can be 5% too small. It also binds trivalent Eu too weakly, by about 0.6 eV for each Eu atom beyond its usual error, in our test against measurement.", "Beside the open 4f shell of trivalent Ce, Eu or Yb, the gap in r²SCAN usually opens at the 4f levels, and was 4 to 8 times too narrow in our tests on five oxides.", "r²SCAN can choose the wrong magnetic order, or give one to a crystal that really has none."], "caution": "The crystal's structure or ground state is in some doubt; see the notes after the results.", "values": {"mean_charges_e": {"K": 0.81, "Eu": 2.05, "O": -1.23}, "charges_of_unlike_sites_e": {"O1": -1.21, "O2": -1.21, "O3": -1.26}, "mean_basin_volumes_Å3": {"K": 19.1, "Eu": 15.0, "O": 16.7}}, "structure": {"cell": {"a": 6.217, "b": 10.786, "c": 12.503, "beta": 99.67}, "sites": [["K", "4c", 0.25, 0.25, 0], ["K", "4e", 0, 0.5862, 0.25], ["K", "8f", 0.2329, 0.4226, 0.5], ["Eu", "4e", 0, 0.2535, 0.25], ["Eu", "4e", 0, 0.9202, 0.25], ["O", "8f", 0.0832, 0.0824, 0.1521], ["O", "8f", 0.1588, 0.2225, 0.6519], ["O", "8f", 0.1526, 0.3936, 0.1515]], "relaxed_in": "r²SCAN", "starting_structure": "a guess, made by putting other elements into another crystal's structure, and relaxing or resizing it with learned potentials"}, "ground_state": {"method": "r²SCAN", "program": "our DFT code", "energy_above_hull_meV_per_atom": 49, "magnetic_order": "ferromagnetic", "kind_of_order_is_decided_in_this_method": false}, "notes_on_the_results": {"notes": ["The remaining notes are on the crystal's structure and ground state.", "Its Eu has a moment of about 6 μB, which marks it as trivalent, or nearly so. The real trivalent ion has no moment in its ground state, since its orbital moment, which is left out here, cancels its spin. r²SCAN also puts its one empty majority-spin 4f level at or just above the Fermi level, which closes any real gap or makes it far too narrow.", "The magnetic order is undecided, since the lowest states are too close to rank with confidence."]}, "run_times": {"this_property": ["Our DFT code, r²SCAN single point with Bader charges (24 atoms, 96 k-points, spin-polarised): 1.9 min on 16 vCPUs (Intel Xeon)."]}}